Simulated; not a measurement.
{"formula": "GaSbO4", "space_group": "I4_1md", "property": "piezoelectric response", "method": {"name": "r²SCAN, from the Berry phases and stresses of strained cells, the Born charges and the vibrations at Γ, at 0 K", "program": "dft", "known_error": "In our tests of r²SCAN on three crystals like wurtzite, d₃₃ was 2 to 20% from the measured one, and a soft crystal's coefficients, or those whose electrons' and atoms' parts largely cancel, can be much further off."}, "notes": ["The coefficients are the independent ones of one domain, in Voigt's notation, with x along a and y in the plane of a and b. e is for a held strain, and d for a free crystal. Both change sign in the inverted crystal.", "The values leave out spin–orbit coupling.", "The remaining notes are on the crystal's structure and ground state.", "The gap in r²SCAN is typically 20 to 30% too narrow, by our tests."], "caution": "Some of these results are doubtful; see the notes after them.", "values": {"largest_longitudinal_e_C_per_m2": 0.11, "largest_longitudinal_d_pC_per_N": 0.3, "largest_shear_d_pC_per_N": 0.2, "size_of_hydrostatic_d_pC_per_N": 0.2, "largest_longitudinal_g_mV_m_per_N": 3.0, "largest_thickness_coupling_k2_percent": 0.0, "largest_shear_thickness_coupling_k2_percent": 0.0, "largest_clamped_film_e31f_C_per_m2": 0.04, "largest_harvesting_figure_GPa": 0.02, "e_C_per_m2": {"e15": -0.01, "e31": 0.03, "e33": 0.11}, "d_pC_per_N": {"d15": -0.1, "d31": 0.0, "d33": 0.3}, "elastic_constants_GPa": {"C11": 438, "C12": 13.6, "C13": 154, "C33": 450, "C44": 113, "C66": 50.7}}, "structure": {"cell": {"a": 6.509, "c": 6.091}, "sites": [["Ga", "4a", 0, 0, 0], ["Sb", "4a", 0, 0, 0.4858], ["O", "8b", 0, 0.1917, 0.7418], ["O", "8b", 0, 0.1976, 0.2445]], "relaxed_in": "r²SCAN", "starting_structure": "a calculated one from the Open Quantum Materials Database"}, "ground_state": {"method": "r²SCAN", "program": "dft", "energy_above_hull_meV_per_atom": 0, "magnetic_order": "none"}, "notes_on_the_results": {"notes": ["The longitudinal e is largest in size along c, at +0.11 C/m². Of that, −0.06 comes from the electrons with the atoms held, and +0.17 from the atoms' shifts, to which the vibration at 332 cm⁻¹ (70% Ga and 24% Sb, by kinetic energy) gives +0.25.", "A plate's most nearly longitudinal thickness vibration has a coupling k² of under 0.1%, however the plate is cut. A shear thickness vibration's k² is under 0.1% in any cut.", "In a film that its substrate holds in the plane, the transverse coefficient e₃₁,f, which is the charge on its faces for a stretch in the plane, is up to 0.04 C/m² in size, with the film's normal along any direction 59° from c. The harvesting figure e₃₁,f²/ε is under 0.1 GPa.", "In size, the largest longitudinal d is 0.3 pC/N, along c. The largest voltage coefficient g of a plate with electrodes on its faces, which is d over the free crystal's permittivity, both along its normal, is 3.0 mV m/N, along c. The largest shear coefficient of any cut is 0.2 pC/N in size, with the field along any direction 33° from c, and the shear in a plane that contains the field. The hydrostatic coefficient, which is the polarisation that an equal pressure on all sides gives, is 0.2 pC/N in size. For a field along the polar axis, in whichever sense gives the larger result, the least of the three principal strain coefficients is 0.0 pC/N. That is no further from zero than its error of 0.8 pC/N, so its sign isn't settled."]}, "run_times": {"this_property": ["r²SCAN DFPT Γ-point phonons, permittivity and Born charges with their ground state (12 atoms, 5×5×5 k-mesh, further k-points of its own for the field's response): 25 s on 16 vCPUs (AMD EPYC).", "r²SCAN single point with Berry-phase polarisation, 5 runs (12 atoms, 6×6×6 k-mesh): 8 to 13 s each on 4 vCPUs (AMD EPYC), summing to 54 s.", "Together these used 10 vCPU-minutes."]}}